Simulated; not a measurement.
{"formula": "CrSi4O10", "space_group": "P-1", "property": "magnetic ordering temperature, exchange couplings and magnons", "method": {"name": "r²SCAN+U (U = 1 eV on Cr) fit to collinear orders' energies, with a classical Monte Carlo", "program": "The DFT code and UppASD 6.0.2", "known_error": "On oxides and fluorides with a U it was mostly too low, and came within a quarter of the measured ordering temperature for 7 of 9 in our first test but only 1 of 11 in a second, where it gave 0.1 to 2 times the measured one, and it was far too high for a ferromagnetic iodide."}, "notes": ["These values belong to the calculated collinear order, which may well not be the real one, and another order would have others.", "The couplings are from the energies of collinear orders, with the relaxed crystal held. 17 runs were made, in cells of up to 60 atoms. The k-meshes have 12 to 36 points.", "The Curie–Weiss temperature is much rougher than an ordering temperature, and can have the wrong sign where couplings compete.", "A coupling's neighbours are the number of such pairs that an atom of its first site has, on average.", "With the same couplings, quantum spins S would have mean-field and Curie–Weiss temperatures (S + 1)/S times as large as these classical ones.", "With a U the couplings and magnons may still be too strong. Classical spins order too low, which can hide that in the temperature.", "The remaining notes are on the crystal's structure and ground state.", "In our tests on oxides, the gap in r²SCAN with a U missed measured ones by 0.5 eV on average, and was about as often too wide as too narrow.", "r²SCAN+U can choose the wrong magnetic order, or give one to a crystal that really has none."], "caution": "The crystal's structure or ground state is in some doubt; see the notes after the results.", "structure": {"cell": {"a": 7.128, "b": 8.086, "c": 9.506, "alpha": 109, "beta": 102.5, "gamma": 108.19}, "sites": [["Cr", "2i", 0.2195, 0.1769, 0.0865], ["Si", "2i", 0.0985, 0.8991, 0.2625], ["Si", "2i", 0.2709, 0.6011, 0.2513], ["Si", "2i", 0.3318, 0.1194, 0.7721], ["Si", "2i", 0.4737, 0.7994, 0.611], ["O", "2i", 0.0684, 0.9657, 0.1141], ["O", "2i", 0.1039, 0.1105, 0.6863], ["O", "2i", 0.106, 0.6918, 0.2054], ["O", "2i", 0.1519, 0.3742, 0.1317], ["O", "2i", 0.3189, 0.055, 0.4036], ["O", "2i", 0.3236, 0.6352, 0.4352], ["O", "2i", 0.3456, 0.9207, 0.6803], ["O", "2i", 0.3591, 0.1517, 0.9559], ["O", "2i", 0.4451, 0.287, 0.2709], ["O", "2i", 0.4843, 0.6996, 0.2217]], "relaxed_in": "r²SCAN+U (U = 1 eV on Cr)", "starting_structure": "a calculated one from the Alexandria database"}, "values": {"curie_temperature_K": null, "mean_field_temperature_K": null, "curie_weiss_temperature_K": 29, "model_keeps_the_order": true, "magnon_bandwidth_meV": null, "mean_spins_with_what_they_induce_μB": {"Cr": 2.0}, "chief_couplings": [{"pair": "Cr–Cr", "distance_Å": 3.13, "neighbours": 1, "J_meV": 7.5}, {"pair": "Cr–Cr", "distance_Å": 6.43, "neighbours": 1, "J_meV": 0.05}, {"pair": "Cr–Cr", "distance_Å": 7.31, "neighbours": 1, "J_meV": 0.03}]}, "ground_state": {"method": "r²SCAN+U", "program": "dft", "energy_above_hull_meV_per_atom": 95, "magnetic_order": "ferromagnetic", "kind_of_order_is_decided_in_this_method": false}, "notes_on_the_results": {"notes": ["They are fitted to E = −Σ J e·e over pairs of unit vectors, so a positive J favours parallel spins. There are 6 couplings, out to 7.3 Å, which take in those of longer bonds. Of the couplings, 3 are too small to tell from none, and taken as none. The fit misses the energies by 0.02 meV per spin, where those energies span 7.6 meV per spin.", "All of one atom's couplings add up to: Cr +7.58 meV.", "In the model this order is stable against every small turn, so no spiral, canting or other order lies lower.", "In a classical Monte Carlo (UppASD) it is disordered even at a twenty-fifth of the 29 K of mean field, so no ordering temperature or magnons are given. Its couplings of over a twentieth of the strongest join the spins only into small groups.", "The remaining notes are on the crystal's structure and ground state.", "The magnetic order is undecided, since the lowest states are too close to rank with confidence."]}, "run_times": {"this_property": ["r²SCAN+U single point, 17 runs (spin-polarised): from 15 s (60 atoms, 12 k-points) to 27 s (60 atoms, 18 k-points) on 16 vCPUs (AMD EPYC), summing to 5.7 min.", "UppASD, classical Heisenberg Monte Carlo temperature scan with the model's ground state and spin waves (2 spins and 3 couplings per cell, supercells of some thousands of spins): 9 s on 16 vCPUs (AMD EPYC).", "Together these used 94 vCPU-minutes."]}}